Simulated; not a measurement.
{"formula": "BOF", "space_group": "Cm", "property": "second-order optical susceptibility", "method": {"name": "r²SCAN perturbation theory to third order, for the electrons at low frequency with the ions held, on the structure from r²SCAN+rVV10", "program": "The DFT code, with our own scripts for the figures over directions", "known_error": "In our tests on 17 crystals with gaps over 1.5 eV in r²SCAN, a main entry was typically 15% from the one measured with infrared light and at worst 3 times it, in NaNO₂, and small entries were far rougher."}, "notes": ["The response has local fields but no excitons, and keeps r²SCAN's own gap, which is about 8.1 eV on its k-mesh, though a mesh can miss the band edges.", "d is half of χ⁽²⁾, in Voigt's notation with x along a, y along b and z normal to both. Symmetry, and Kleinman's at low frequency, gives the entries that aren't listed, and all change sign in the inverted crystal.", "A powder's d is Kurtz and Perry's root mean square over orientations, which ignores phase matching. The largest d is a size, without its sign.", "Miller's ratio is the powder's d over the cube of the mean linear susceptibility.", "The remaining notes are on the crystal's structure and ground state.", "The gap in r²SCAN+rVV10 is typically 20 to 30% too narrow, by our tests."], "caution": "The crystal's structure or ground state is in some doubt; see the notes after the results.", "values": {"powder_d_pm_per_V": 0.79, "largest_d_with_pump_and_harmonic_polarised_alike_pm_per_V": 1.24, "light_polarised_for_that_d": "at θ = 66° from z and φ = 69° from x", "d_pm_per_V": {"d32": -0.91, "d12": -0.77, "d11": 0.43, "d13": 0.39, "d33": 0.23, "d31": 0.22}, "refractive_indices_for_light_polarised": {"at θ = 56° from z and φ = 180° from x": 1.354, "at θ = 34° from z and φ = 0° from x": 1.429, "along b": 1.558}, "miller_ratio_pm_per_V": 0.591}, "structure": {"cell": {"a": 7.909, "b": 2.399, "c": 3.489, "beta": 95.72}, "sites": [["B", "2a", 0, 0, 0], ["O", "2a", 0.435, 0, 0.8631], ["F", "2a", 0.1293, 0, 0.2742]], "relaxed_in": "r²SCAN+rVV10", "starting_structure": "a calculated one from the Alexandria database"}, "ground_state": {"method": "r²SCAN+rVV10", "program": "dft", "energy_above_hull_meV_per_atom": 81, "magnetic_order": "none"}, "notes_on_the_results": {"notes": ["The remaining notes are on the crystal's structure and ground state.", "In a separate calculation of its elastic constants at 0 K, a strain lowered the structure's energy, so it came out mechanically unstable. These values are for it undistorted.", "The crystal lies 81 meV per atom above another structure of this formula, one from our own calculations in space group Pbca, whose strongest bonds, judged by their lengths, form layers."]}, "run_times": {"this_property": ["r²SCAN DFPT Raman tensors and χ⁽²⁾ with their ground state (3 atoms, 245 k-points, 486-point k-mesh for the density and further k-points of its own for the field's response): 7 s on 16 vCPUs (Intel Xeon)."]}}